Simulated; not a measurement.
{"material": "amorphous Ga₀.₉Y₀.₁O₀.₉₁N₀.₃₉ on monolayer WSe₂", "family": "amorphous insulators on monolayer channels", "design": {"channel": "WSe2", "host": "Ga", "guest": "Y", "share": 0.1, "nitrogen": 0.3}, "what": "one cell of amorphous Ga₀.₉Y₀.₁O₀.₉₁N₀.₃₉", "formula": "Ga48Y5N21O48", "method": "Quenched from the melt with the learned potential PET-MAD, which also gave the vibrations, and relaxed with its cell in r²SCAN (our DFT code). The gap with vibrations is from one snapshot, so its difference from the gap at rest is noisy. A gap is at Γ. It passes over one filled level for every 20 anions, and up to as many empty ones that are spread over fewer than ten atoms. The optical permittivity is from r²SCAN in VASP.", "check_against_measurements": {"summary": "This method failed its check, against 20 barriers for holes by photoemission on MoS₂ and WS₂ of one or more layers. A change of insulator was 1.31 eV off (root mean square), where 0.5 was allowed and predicting no change gives 1.28. The values were 1.0 eV off, and the worst, one each of TiO₂ and ZnO, 2.5 eV. Three changes of channel on silica were 0.95 eV off, against 0.57. Six conduction edges by internal photoemission were from 0.4 eV too low to 1.4 eV too high. These figures are from before hydrogen was tethered to the anions in the melt. The channel's gap, which the barrier for electrons subtracts, is unchecked, as are the density, the permittivity and the bonds.", "properties": {}}, "caveats": ["By our own rule, a cell is partly crystallised if its cations' strongest Bragg peak is over half a perfect crystal's. Glassy ones have 0.15 to 0.4 of it, and some lie between.", "The hybrid's gaps of these glasses can miss those of real films by about 2 eV either way. Silica's is 9.9 eV against a measured 8.9 (Afanas'ev and Stesmans, 2000)."], "quench_ps": 14.7, "partly_crystallised": false, "density_g_cm3": 5.041, "optical_permittivity_zz": 4.065, "gap_ev": {"r2scan": 1.816, "hse06": 2.761, "dielectric_dependent_pbe0": 3.455, "dielectric_dependent_pbe0_with_vibrations": 3.33}, "cations": {"Ga": {"anions_around": 4.104, "median_bond_angstrom": 1.895}, "Y": {"anions_around": 6.4, "median_bond_angstrom": 2.312}}, "largest_force_left_ev_angstrom": 0.03, "structure_from_learned_potential": {"lattice_angstrom": [[11.734, 0.0, 0.0], [0.0, 11.734, 0.0], [0.0, 0.0, 11.734]], "sites_fractional": [["O", 0.9018, 0.4826, 0.6984], ["Ga", 0.0912, 0.9482, 0.073], ["O", 0.2624, 0.4041, 0.0612], ["Ga", 0.0562, 0.4904, 0.7918], ["Ga", 0.7067, 0.8395, 0.6786], ["Ga", 0.2401, 0.059, 0.405], ["Ga", 0.0957, 0.5918, 0.2336], ["O", 0.4592, 0.133, 0.1182], ["N", 0.3803, 0.6304, 0.1282], ["O", 0.5022, 0.9244, 0.5332], ["Ga", 0.6284, 0.9073, 0.4336], ["Ga", 0.8102, 0.0698, 0.5845], ["Ga", 0.6056, 0.4034, 0.1845], ["Ga", 0.8794, 0.6549, 0.7364], ["O", 0.9813, 0.25, 0.7112], ["O", 0.1107, 0.0282, 0.6962], ["Ga", 0.8878, 0.2767, 0.4362], ["O", 0.9962, 0.0937, 0.9261], ["Ga", 0.8931, 0.8063, 0.5132], ["O", 0.8477, 0.6999, 0.21], ["O", 0.0655, 0.556, 0.0827], ["Ga", 0.709, 0.7598, 0.1412], ["Ga", 0.4206, 0.6074, 0.7848], ["Y", 0.4265, 0.7452, 0.5583], ["Ga", 0.9184, 0.845, 0.2343], ["Ga", 0.3211, 0.2396, 0.5843], ["Ga", 0.4404, 0.4399, 0.429], ["Ga", 0.4896, 0.88, 0.8475], ["O", 0.7472, 0.6728, 0.0131], ["O", 0.8556, 0.2973, 0.8948], ["O", 0.112, 0.6806, 0.4843], ["O", 0.9785, 0.5425, 0.317], ["Ga", 0.8253, 0.5877, 0.3241], ["O", 0.9728, 0.0226, 0.1496], ["O", 0.6738, 0.3447, 0.7547], ["N", 0.8832, 0.1608, 0.323], ["O", 0.2898, 0.3352, 0.7085], ["Ga", 0.1596, 0.1712, 0.1765], ["O", 0.618, 0.9327, 0.77], ["N", 0.1083, 0.367, 0.8879], ["N", 0.128, 0.5457, 0.6622], ["O", 0.5441, 0.7769, 0.9571], ["Ga", 0.3154, 0.3897, 0.2089], ["Ga", 0.1256, 0.8067, 0.3959], ["Ga", 0.096, 0.4021, 0.0481], ["Ga", 0.2659, 0.4765, 0.6222], ["N", 0.7328, 0.7082, 0.7561], ["Ga", 0.28, 0.9669, 0.9556], ["O", 0.9776, 0.6151, 0.858], ["O", 0.7841, 0.9018, 0.1665], ["N", 0.6622, 0.2819, 0.2851], ["O", 0.1193, 0.0748, 0.3056], ["O", 0.6307, 0.1498, 0.9166], ["Y", 0.9855, 0.9484, 0.8114], ["Ga", 0.3113, 0.5571, 0.0161], ["O", 0.2531, 0.2579, 0.277], ["Ga", 0.3195, 0.6289, 0.2738], ["Ga", 0.9292, 0.1873, 0.1646], ["Ga", 0.8356, 0.3437, 0.742], ["O", 0.5982, 0.1408, 0.6606], ["N", 0.6425, 0.377, 0.0303], ["O", 0.3674, 0.0373, 0.3175], ["N", 0.9677, 0.7745, 0.6617], ["O", 0.8497, 0.6605, 0.4673], ["O", 0.4469, 0.1885, 0.4974], ["Ga", 0.6259, 0.293, 0.6085], ["O", 0.2492, 0.7999, 0.6619], ["O", 0.1889, 0.7235, 0.2754], ["N", 0.2188, 0.0516, 0.0889], ["N", 0.9749, 0.8769, 0.3817], ["O", 0.3396, 0.0652, 0.6543], ["O", 0.5965, 0.7508, 0.4561], ["Ga", 0.0061, 0.2365, 0.8739], ["O", 0.6322, 0.042, 0.3474], ["N", 0.4591, 0.3911, 0.2686], ["N", 0.2991, 0.3913, 0.4893], ["Ga", 0.1796, 0.3111, 0.4151], ["Ga", 0.6731, 0.0789, 0.7875], ["O", 0.4639, 0.7578, 0.7464], ["O", 0.2206, 0.5007, 0.2774], ["Ga", 0.0681, 0.158, 0.6133], ["O", 0.3898, 0.5754, 0.6332], ["O", 0.2181, 0.9159, 0.4711], ["N", 0.5726, 0.7725, 0.2158], ["O", 0.8202, 0.0479, 0.7417], ["Y", 0.936, 0.696, 0.0177], ["Ga", 0.3595, 0.0144, 0.1637], ["Ga", 0.2323, 0.9529, 0.6346], ["O", 0.1415, 0.8974, 0.9265], ["Ga", 0.7311, 0.1394, 0.2648], ["Ga", 0.8443, 0.9968, 0.0501], ["Ga", 0.465, 0.7625, 0.0991], ["Ga", 0.2879, 0.3692, 0.8641], ["N", 0.0504, 0.2788, 0.1349], ["N", 0.6731, 0.5326, 0.2916], ["N", 0.1922, 0.1749, 0.5099], ["Ga", 0.1201, 0.7088, 0.6417], ["Ga", 0.7342, 0.2526, 0.9984], ["O", 0.0352, 0.8104, 0.132], ["N", 0.7859, 0.1411, 0.1006], ["Ga", 0.6508, 0.6742, 0.8891], ["N", 0.573, 0.407, 0.5148], ["N", 0.7603, 0.9139, 0.5423], ["O", 0.9577, 0.0828, 0.5267], ["Y", 0.9872, 0.525, 0.5085], ["O", 0.424, 0.6153, 0.3921], ["Ga", 0.48, 0.0637, 0.5898], ["Ga", 0.5758, 0.6585, 0.328], ["O", 0.0332, 0.3411, 0.4619], ["O", 0.8846, 0.8798, 0.9534], ["Y", 0.4881, 0.1919, 0.31], ["Ga", 0.5724, 0.3943, 0.8893], ["O", 0.8294, 0.4223, 0.4412], ["O", 0.434, 0.2964, 0.8991], ["Ga", 0.98, 0.0414, 0.3718], ["Ga", 0.4732, 0.1458, 0.9584], ["Ga", 0.6791, 0.4035, 0.397], ["O", 0.7809, 0.2291, 0.5611], ["O", 0.3622, 0.8802, 0.0837], ["O", 0.5544, 0.5489, 0.8535], ["N", 0.4114, 0.0134, 0.8851], ["N", 0.3049, 0.533, 0.8653]]}, "structure_after_r2scan": {"lattice_angstrom": [[11.986, -0.008, 0.284], [-0.008, 11.22, -0.039], [0.284, -0.039, 11.895]], "sites_fractional": [["O", 0.8798, 0.4903, 0.6718], ["Ga", 0.0999, 0.932, 0.0796], ["O", 0.2695, 0.3877, 0.0612], ["Ga", 0.1098, 0.5126, 0.8175], ["Ga", 0.7216, 0.8483, 0.6923], ["Ga", 0.2376, 0.0601, 0.4], ["Ga", 0.1029, 0.5981, 0.2303], ["O", 0.4576, 0.1308, 0.1201], ["N", 0.3742, 0.6173, 0.1241], ["O", 0.5076, 0.9242, 0.546], ["Ga", 0.6353, 0.9072, 0.4478], ["Ga", 0.8154, 0.075, 0.5913], ["Ga", 0.6064, 0.4043, 0.1849], ["Ga", 0.8844, 0.6437, 0.7373], ["O", 0.983, 0.2549, 0.7079], ["O", 0.1055, 0.0278, 0.692], ["Ga", 0.8925, 0.2751, 0.4345], ["O", 0.9772, 0.0934, 0.9222], ["Ga", 0.8915, 0.8049, 0.5128], ["O", 0.8361, 0.6986, 0.2077], ["O", 0.1056, 0.5573, 0.0746], ["Ga", 0.7056, 0.766, 0.1399], ["Ga", 0.4064, 0.6103, 0.7953], ["Y", 0.4324, 0.7419, 0.5644], ["Ga", 0.914, 0.8439, 0.2318], ["Ga", 0.3181, 0.2374, 0.5813], ["Ga", 0.4425, 0.4385, 0.4274], ["Ga", 0.4877, 0.885, 0.8504], ["O", 0.7427, 0.6701, 0.0129], ["O", 0.8514, 0.3059, 0.8838], ["O", 0.1089, 0.6738, 0.478], ["O", 0.9798, 0.5513, 0.3062], ["Ga", 0.8239, 0.5827, 0.3232], ["O", 0.9793, 0.0173, 0.1461], ["O", 0.6708, 0.3569, 0.7598], ["N", 0.8784, 0.1551, 0.3232], ["O", 0.2973, 0.3345, 0.7108], ["Ga", 0.1589, 0.1697, 0.1851], ["O", 0.6133, 0.937, 0.7686], ["N", 0.1165, 0.3567, 0.8927], ["N", 0.1271, 0.5409, 0.6636], ["O", 0.5479, 0.7854, 0.9572], ["Ga", 0.3246, 0.3876, 0.2045], ["Ga", 0.1209, 0.8072, 0.3929], ["Ga", 0.109, 0.3853, 0.0503], ["Ga", 0.2675, 0.4776, 0.6231], ["N", 0.7432, 0.7111, 0.767], ["Ga", 0.2804, 0.9725, 0.9537], ["O", 0.9833, 0.6088, 0.8586], ["O", 0.7874, 0.9095, 0.1627], ["N", 0.6591, 0.2748, 0.2798], ["O", 0.1172, 0.0694, 0.3084], ["O", 0.6327, 0.1517, 0.9227], ["Y", 0.9919, 0.937, 0.8113], ["Ga", 0.2728, 0.5635, 0.0267], ["O", 0.2565, 0.2536, 0.2785], ["Ga", 0.3219, 0.6297, 0.2749], ["Ga", 0.9304, 0.1889, 0.1682], ["Ga", 0.8345, 0.346, 0.7292], ["O", 0.5916, 0.1529, 0.6667], ["N", 0.6424, 0.3834, 0.0302], ["O", 0.3628, 0.0232, 0.3129], ["N", 0.9668, 0.7719, 0.6566], ["O", 0.8447, 0.659, 0.4634], ["O", 0.4447, 0.183, 0.4947], ["Ga", 0.6226, 0.3117, 0.6183], ["O", 0.2483, 0.7947, 0.6522], ["O", 0.1958, 0.7317, 0.2724], ["N", 0.2186, 0.0481, 0.0924], ["N", 0.9713, 0.8711, 0.3773], ["O", 0.3334, 0.0687, 0.656], ["O", 0.5984, 0.7472, 0.4518], ["Ga", 0.9987, 0.2419, 0.8649], ["O", 0.6337, 0.0336, 0.3486], ["N", 0.4604, 0.3879, 0.2693], ["N", 0.3015, 0.3935, 0.4898], ["Ga", 0.184, 0.3212, 0.4128], ["Ga", 0.6679, 0.0882, 0.7868], ["O", 0.4482, 0.7639, 0.7541], ["O", 0.2208, 0.4968, 0.2788], ["Ga", 0.0684, 0.1616, 0.6087], ["O", 0.3931, 0.5698, 0.6449], ["O", 0.206, 0.9171, 0.4717], ["N", 0.5646, 0.7687, 0.2061], ["O", 0.814, 0.0415, 0.7442], ["Y", 0.9271, 0.6855, 0.0184], ["Ga", 0.3563, 0.0073, 0.1603], ["Ga", 0.2293, 0.9539, 0.6284], ["O", 0.1451, 0.8983, 0.9265], ["Ga", 0.7331, 0.1299, 0.2605], ["Ga", 0.8619, 0.0033, 0.0405], ["Ga", 0.4636, 0.7522, 0.0933], ["Ga", 0.2926, 0.3611, 0.867], ["N", 0.0518, 0.2841, 0.1559], ["N", 0.6727, 0.5302, 0.2897], ["N", 0.1923, 0.1785, 0.5073], ["Ga", 0.1181, 0.7066, 0.6319], ["Ga", 0.7385, 0.2577, 0.997], ["O", 0.034, 0.7915, 0.1346], ["N", 0.7957, 0.1482, 0.0983], ["Ga", 0.6501, 0.6758, 0.8921], ["N", 0.572, 0.4109, 0.511], ["N", 0.7634, 0.9168, 0.5473], ["O", 0.9569, 0.0943, 0.5232], ["Y", 0.9801, 0.5268, 0.5065], ["O", 0.421, 0.6198, 0.3908], ["Ga", 0.4783, 0.0689, 0.6007], ["Ga", 0.5736, 0.6597, 0.3232], ["O", 0.0338, 0.343, 0.455], ["O", 0.8959, 0.8673, 0.9563], ["Y", 0.4901, 0.1787, 0.3101], ["Ga", 0.573, 0.3996, 0.8946], ["O", 0.8281, 0.4216, 0.4216], ["O", 0.4378, 0.3024, 0.9013], ["Ga", 0.9778, 0.0393, 0.3725], ["Ga", 0.4763, 0.1502, 0.9643], ["Ga", 0.6779, 0.3964, 0.3919], ["O", 0.7869, 0.2443, 0.5788], ["O", 0.3595, 0.8723, 0.0726], ["O", 0.5378, 0.5564, 0.8628], ["N", 0.4099, 0.0253, 0.8825], ["N", 0.2773, 0.5395, 0.8708]]}, "run_times": ["r²SCAN and HSE06 on the channel in our DFT code, 2 runs (3 to 12 atoms): 24 to 45 s each on 16 vCPUs (AMD EPYC, Intel Xeon).", "melt, quench and vibrations of the glass with PET-MAD, 6 runs (122 atoms): 3,070 to 3,179 s each on 4 vCPUs (AMD EPYC).", "r²SCAN relaxation of the glass in our DFT code, 6 runs (122 atoms): 393 to 597 s each on 16 vCPUs (AMD EPYC).", "levels of the glass in our DFT code, once with HSE06 and twice with dielectric-dependent PBE0, 6 runs (122 atoms): 424 to 635 s each on 16 vCPUs (AMD EPYC).", "melt and quench of the film with PET-MAD, 16 runs (159 atoms): 1,515 to 3,329 s each on 4 vCPUs (AMD EPYC, Intel Xeon).", "relaxation of the sheet on the film with PET-MAD and D3, 16 runs (195 atoms): 482 to 819 s each on 4 vCPUs (AMD EPYC, Intel Xeon).", "r²SCAN+rVV10 relaxation of the stack in our DFT code, 16 runs (195 atoms): 88 to 171 s each on 16 vCPUs (AMD EPYC, Intel Xeon)."]}